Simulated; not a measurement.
{"formula": "Zr2NiSb", "space_group": "P2_1/m", "property": "magnetic ground state among collinear orders", "method": {"name": "r²SCAN", "program": "dft", "known_error": "On metals of V to Ni other than oxides and halides in our tests, it told rightly whether a magnet has a net moment or is an antiferromagnet in 82 of 96, made strong magnets' net moments 14% too large on average, and gave moments to 13 of 22 that have no magnetic order. Its competing phases and elements may have used any of our builds. Put on one zero, their energies agreed within 0.13 meV per atom in nine of ten, but about one magnetic run in fifty ended in another state."}, "notes": ["The moments are spins alone, and a site's is that within a sphere whose radius is about 0.4 of its atom's shortest bond.", "A label such as Zr2 counts that element's sites, in the structure's order.", "The values with spin–orbit coupling rest on a further run, with no atom moved and the spins started along c. All the others leave it out.", "Plain r²SCAN's moments in the antiferromagnetic metals that we tested were about right where the measured ones are large, but 1 to 2 μB too high where those are about 2 μB or less. Plain r²SCAN also gives moments, small or large, to many metals that have no magnetic order."], "caution": "Some of these results are doubtful; see the notes after them.", "values": {"magnetic_order": "antiferromagnetic", "kind_of_order_is_decided_in_this_method": false, "net_moment_μB_per_formula_unit": 0.0, "site_moments_μB": {"Zr2": [0.07, -0.07], "Ni": [0.16, -0.16]}, "with_spin_orbit": {"sizes_of_spin_moments_μB": {"Ni": 0.17}}, "without_it_on_the_same_k_points": {"sizes_of_spin_moments_μB": {"Ni": 0.17}}, "list_of_orders": [{"order": "the ground state's order (spins opposed in none of the Ni–Ni pairs at 4.75 Å and all at 4.79 Å)", "energy_meV_per_magnetic_atom": -1.1}, {"order": "parallel spins", "energy_meV_per_magnetic_atom": 0}, {"order": "spins opposed in all of the Ni–Ni pairs at 4.75 Å and all at 4.79 Å", "energy_meV_per_magnetic_atom": 1.5}, {"order": "spins opposed in all of the Ni–Ni pairs at 4.75 Å and none at 4.79 Å", "energy_meV_per_magnetic_atom": 2.0}]}, "structure": {"cell": {"a": 5.61, "b": 3.821, "c": 7.839, "beta": 109.41}, "sites": [["Zr", "2e", 0.1863, 0.25, 0.4091], ["Zr", "2e", 0.7505, 0.25, 0.9431], ["Ni", "2e", 0.125, 0.25, 0.7966], ["Sb", "2e", 0.6264, 0.25, 0.2883]], "relaxed_in": "r²SCAN", "starting_structure": "a calculated one from the Alexandria database"}, "ground_state": {"method": "r²SCAN", "program": "dft", "energy_above_hull_meV_per_atom": 48}, "notes_on_the_results": {"notes": ["By their coarse meshes of k-points, the list's energies can be several meV off.", "The magnetic order is undecided, since the lowest states are too close to rank with confidence. One of them has a net moment of 0.4 μB per formula unit, and the values are for another. Spins are parallel out to 4.75 Å, and opposed in all of the Ni–Ni pairs at 4.79 Å and in none at 5.61 Å. The spins form (001) layers 3.0 to 4.4 Å apart, two up and two down. DFT often gives a metal weak moments that the real one lacks, so this one's may not be real.", "This is the lowest state found from 11 collinear starts. The list's distances and energies, per Ni, are from rougher runs with fewer k-points, on the structure relaxed from parallel spins. With the full k-points, and relaxed only where that promised a gain, this state lies 1.2 meV per Ni below parallel spins. Relaxing this order promised next to no gain, so its structure is the one to which the parallel start relaxed. The list leaves out the state without moments, which lies at +4.9."]}}